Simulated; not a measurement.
{"step": "Co(CO)3(NO)* → Co(CO)2(NO)* + CO*", "covered_by": "Si*, 18 in the cell, or 16.1 a nm²", "face": "CoSi₂(111)", "about": "Part of a network of reactions for the thermal atomic layer deposition of CoSi2 on itself. The slab was cut from the crystal at rev-vdW-DF2's lattice (a = 5.349 Å), and is 10.7 Å thick, with its lowest 50% of atoms held and Si outermost. In rev-vdW-DF2 it had the lowest surface energy of 18 endings of 9 low-index faces that aren't polar, each in its smallest cell, at chemical potentials midway between those of the film's equilibria with its two neighbouring solids. In rev-vdW-DF2's tests of this slab with Cl, CO and an adatom, a finer k-mesh than the energies' moved an energy of adsorption by up to 0.02 eV (1.6%), a wider cell (where the site was the same) by 0.01 eV (1.2%), and more held layers by 0.09 eV (7.5%), where the percentages are of those energies' mean size.", "method": "Plane-wave PAW DFT in our DFT code. rev-vdW-DF2 made the structures and vibrations, from starts that learned potentials proposed, and r²SCAN+rVV10, optB88-vdW and RPBE are single points on those structures. optB88-vdW is close kin to rev-vdW-DF2, so their agreement shows little. RPBE has no dispersion, so it binds large fragments too weakly, to the slab and to each other. A star marks what is adsorbed. Energies are electronic, with no zero-point energy unless they say so. PET-MAD ran with D3 dispersion. The slab is Co36Si72, with its lowest 54 atoms held, in a cell of 1.12 nm² by 32.5 Å, with a dipole correction. Its k-mesh is 2×2 shifted for structures and 3×3 shifted for energies, which are extrapolated from a Gaussian smearing of 0.2 eV. Each energy had a search for lower electronic states. rev-vdW-DF2's also tested for a magnet, and the other methods have spin only where it found one. In a bond or a structure the slab's atoms are marked (s) and the layer's (l), and z is from the slab's highest atom under the layer alone. Atoms count as bonded within 1.22 times the sum of their covalent radii plus 0.1 Å, and hollows of different stacking aren't told apart. Wavenumbers are with the slab held still, so by the reduced mass the stretch of a bond to one of its atoms is too low, by up to about half where that atom is much the lighter. The layer is held still too, so the stretch of a heavy atom's bond to one of its light atoms can be several times too low. The layer serves as the surface. Its atoms stay near their places in the lowest arrangement found in which all touch the slab, and none of the slab's moves by over about 1.8 Å. Each energy is taken against that layer alone. Whatever the equation names is added to the whole layer. Whether such a layer would form, or last at a process's temperature, isn't tested here. Each reactant and product is at its lowest found, in a cell of its own with the whole layer.", "the_layer_alone_in_rev-vdW-DF2": {"copies_by_their_bonds": {"Si to 1 Si": 9, "Si to 1 Co and 3 Si": 9}, "contacts_of_bonding_length_between_copies": {"Si–Si": 27}}, "search": "The learned potential PET-MAD began 18 scans and 40 guesses with the bonds half made, and refined the lowest. DFT tried 3 of its lowest paths, and a lower one may exist. Moves between sites are taken to be faster than the step.", "known_errors": ["Against 15 barriers of small molecules on Ru, Rh, Ir and NiAl, derived from measurements (three are those of functionals that match molecular beams, one of them RPBE), the mean absolute error was 0.41 eV (46% of the mean size) in rev-vdW-DF2, 0.50 (55%) in r²SCAN+rVV10, 0.35 (39%) in optB88-vdW and 0.16 (18%) in RPBE. On average rev-vdW-DF2 put the 7 from the gas 0.56 eV (77%) too low, the 5 splittings on the surface 0.29 eV (31%) too low and the 3 recombinations 0.28 eV (22%) too high. In rev-vdW-DF2, 29 differences between them of over 0.2 eV (0.87 on average) were 58% off, and 86% had the right sign. So rev-vdW-DF2 missed our pass mark (0.2 eV and 25%, with differences under 50% off and 85% right in sign). RPBE met it. Trends between faces are barely tested. No measured case had a halogen, a precursor or a large ligand, or was on Mo or a silicide.", "In all 26 whole reactions that were checked against tabulated enthalpies (of metal halides, carbonyls and RuO₄), all four methods put the way from the gaseous precursor to the film too far uphill, by a mean 1.6 to 1.9 eV a molecule (47% to 57% of the mean size). Their spread doesn't show this error, and how it's shared among the steps is unknown.", "That check is of clean faces. Among spectators only two values were checked, water's binding among O on Ru and CO's barrier to burning among O on Rh (with 0.44 of a layer, against the measured 0.5), and the mean absolute error was 0.18 eV (20% of the mean size) in rev-vdW-DF2, 0.33 (37%) in r²SCAN+rVV10, 0.18 (21%) in optB88-vdW and 0.27 (30%) in RPBE. These are too few for a pass.", "A lower arrangement may exist. A fragment that is no step's reactant has seldom had such a start.", "Of 161 random states and tops on covered faces, a search twice as long from another seed found one lower by over 0.1 eV for 29 (18%), by 1.12 eV at most, and only a higher one for 25. It found one for 1 of the 2 that had none.", "In 14 random cases with no spin in the narrower cells, VASP's r²SCAN+rVV10 gave the saddles' heights over their two ends within 0.008 eV of this program's on average (1.0% of their mean size), and 0.04 eV at worst."], "outcome": "The top is a saddle that was converged on DFT's forces, with a negative curvature along its mode. DFT relaxations from its two sides gave the structures before and after it. Those could stop at 0.05 eV/Å, so either may be a shelf and no true minimum.", "top_above_the_reactants_eV": {"covered": {"rev-vdW-DF2": 1.12, "r²SCAN+rVV10": 1.26, "optB88-vdW": 1.09, "RPBE": 1.05, "range": "0.21 eV, 19% of their mean size (0.17 eV without RPBE)"}, "clean": {"rev-vdW-DF2": 0.59, "r²SCAN+rVV10": 0.56, "optB88-vdW": 0.63, "RPBE": 0.92}}, "top_above_the_free_molecule_eV": {"covered": {"rev-vdW-DF2": 0.34, "r²SCAN+rVV10": 0.17, "optB88-vdW": 0.18, "RPBE": 1.64, "range": "1.47 eV, 252% of their mean size (0.17 eV without RPBE)", "signs": "agree"}, "clean": {"rev-vdW-DF2": 0.2, "r²SCAN+rVV10": 0.09, "optB88-vdW": 0.11, "RPBE": 1.13}}, "top_above_the_products_eV": {"covered": {"rev-vdW-DF2": 0.49, "r²SCAN+rVV10": 0.66, "optB88-vdW": 0.47, "RPBE": 0.69, "range": "0.22 eV, 38% of their mean size (0.19 eV without RPBE)"}}, "reaction_energy_eV": {"covered": {"rev-vdW-DF2": 0.62, "r²SCAN+rVV10": 0.61, "optB88-vdW": 0.62, "RPBE": 0.37, "range": "0.25 eV, 45% of their mean size (0.01 eV without RPBE)", "signs": "agree"}}, "rise_of_the_top_from_the_clean_face_eV": {"rev-vdW-DF2": 0.14, "r²SCAN+rVV10": 0.08, "optB88-vdW": 0.06, "RPBE": 0.5, "range": "0.44 eV, 226% of their mean size (0.08 eV without RPBE)", "signs": "agree"}, "rates": {"about": "By transition-state theory, at kT/h over the highest in free energy of the top and the two sides, with no tunnelling, diffusion or count of equivalent paths. Where two fragments meet, a constant is per site, and is to be multiplied by both coverages. The adsorbate's atoms vibrate harmonically on a rigid slab, with imaginary modes and those under 50 cm⁻¹ raised to that, which understates the entropy of what is loosely bound. They leave out the layer's own vibrations and the entropy of its arrangements.", "°C": [200, 300, 400], "forward": {"rev-vdW-DF2_zero_point_change_to_the_top_eV": -0.05, "rev-vdW-DF2_prefactor_over_the_top_at_300_°C_per_s": "1.5e+13", "log10_rate_constant_per_s": {"rev-vdW-DF2": [1.7, 3.8, 5.2], "r²SCAN+rVV10": [0.2, 2.5, 4.1], "optB88-vdW": [2.0, 4.0, 5.4], "RPBE": [2.4, 4.3, 5.7], "range": [2.2, 1.8, 1.6], "range_without_RPBE": [1.8, 1.5, 1.3]}}, "backward": {"rev-vdW-DF2_zero_point_change_to_the_top_eV": -0.05, "rev-vdW-DF2_prefactor_over_the_top_at_300_°C_per_s": "2.1e+12", "log10_rate_constant_per_s": {"rev-vdW-DF2": [7.5, 8.4, 9.0], "r²SCAN+rVV10": [5.8, 7.0, 7.8], "optB88-vdW": [7.7, 8.6, 9.2], "RPBE": [5.5, 6.7, 7.6], "range": [2.2, 1.9, 1.6], "range_without_RPBE": [1.9, 1.6, 1.4]}}, "from_the_gas": {"about": "Of an ideal gas that is trapped at every collision, and then either leaves or takes this step, on 15 sites a nm².", "collisions_per_site_and_s_at_10_Pa": [6100.0, 5600.0, 5100.0], "log10_chance_per_collision": {"rev-vdW-DF2": [-8.8, -8.1, -7.6], "r²SCAN+rVV10": [-7.1, -6.7, -6.4], "optB88-vdW": [-7.1, -6.7, -6.4], "RPBE": [-22.7, -19.5, -17.3], "range": [15.6, 12.8, 10.9], "range_without_RPBE": [1.7, 1.4, 1.2]}}}, "in_rev-vdW-DF2": {"apart": {"Co(CO)3(NO)*": "Co to 1 Si; N to 1 Si; O to 1 Si", "Co(CO)2(NO)*": "Co to 1 Si; O to 1 Si", "CO*": "C to 1 Si"}, "along_the_path": {"before": {"eV_against_the_top_on_the_structures_mesh": -1.1, "parting_Co1–C6_Å": 1.79, "bonded": "Co to 1 Si; N to 1 Si; O to 1 Si"}, "top": {"eV_against_the_top_on_the_structures_mesh": 0.0, "parting_Co1–C6_Å": 3.13, "bonded": "Co to 1 Si; C to 1 Si; N to 1 Si; O to 1 Si"}, "after": {"eV_against_the_top_on_the_structures_mesh": -0.58, "parting_Co1–C6_Å": 4.43, "bonded": "Co to 1 Si; C to 2 Si; N to 1 Si; O to 1 Si"}}, "at_the_top": {"bonds_to_the_slab_Å": {"Co1–Si(l)": [2.32], "C6–Si(l)": [2.03], "N8–Si(l)": [1.77], "O9–Si(l)": [1.71]}, "own_bonds_Å": {"Co1–C2": 1.77, "C2–O3": 1.15, "Co1–C4": 1.74, "C4–O5": 1.16, "C6–O7": 1.15, "Co1–N8": 1.88, "N8–O9": 1.46}, "bader_charge_e": -2.06, "bader_charges_e": {"Co1": 0.54, "C2": 0.97, "O3": -1.09, "C4": 0.89, "O5": -1.11, "C6": 0.71, "O7": -1.07, "N8": -0.95, "O9": -0.94}, "work_function_eV": {"the_layer_alone": 5.13, "with_it": 5.34}, "wavenumbers_cm-1": "40i 25 30 50 77 86 89 105 130 158 197 203 241 258 351 364 442 475 487 550 578 588 708 801 1938 1973 2034", "structure_Å": "Co1 0.00 0.00 4.75; C2 0.21 0.68 6.37; O3 0.39 1.08 7.43; C4 -0.26 -1.63 5.30; O5 -0.44 -2.71 5.68; C6 -2.43 1.93 4.34; O7 -2.91 2.33 5.30; N8 0.11 1.63 3.82; O9 1.31 2.44 4.05; Si(l) 0.19 -0.91 2.62; Si(l) -1.19 2.17 2.74; Si(l) 2.01 2.41 2.49"}}, "notes": ["Co(CO)3(NO)* is bound differently on the clean face (no bond to the slab), so the two faces' values are of unlike states.", "On the clean face, the saddle's mode hardly changes the reacting Co–C distance, so it's mainly another motion, such as a turn, a slide or an approach to the slab.", "The two faces' tops are bound in unlike ways, so their difference includes a change of path.", "In RPBE the reactant lies above the free molecule at this structure, so barriers and rates from that state mean little there."], "run_times": ["a search for a fragment's layers with the learned potential PET-MAD (134 atoms): 4,875 s on 16 vCPUs (AMD EPYC).", "anneals by molecular dynamics, and relaxations with a learned potential, and not DFT (126 atoms): 145 s on one shared H100.", "relaxations with a learned potential, and not DFT (126 atoms): 2 s on one shared H100.", "rev-vdW-DF2 relaxation of a slab in our DFT code, 3 runs (126 atoms): 55 to 87 s each on 16 vCPUs (AMD EPYC).", "rev-vdW-DF2 single point on a slab in our DFT code, with a search for lower electronic states, 4 runs (126 to 135 atoms): 41 to 585 s each on 16 vCPUs (AMD EPYC, Intel Xeon).", "a search for a fragment's poses with the learned potential PET-MAD (135 atoms): 2,445 s on 16 vCPUs (AMD EPYC).", "a search for a step's saddles with the learned potential PET-MAD (135 atoms): 3,326 s on 16 vCPUs (AMD EPYC).", "rev-vdW-DF2 search for a saddle and its ends in our DFT code, with the learned potential PET-MAD choosing the steps (135 atoms): 1,512 s on 16 vCPUs (AMD EPYC).", "r²SCAN+rVV10 single point on a slab in our DFT code, with a search for lower electronic states, 2 runs (126 to 135 atoms): 258 to 344 s each on 16 vCPUs (AMD EPYC, Intel Xeon).", "optB88-vdW single point on a slab in our DFT code, with a search for lower electronic states, 2 runs (126 to 135 atoms): 76 to 83 s each on 16 vCPUs (AMD EPYC).", "RPBE single point on a slab in our DFT code, with a search for lower electronic states, 2 runs (126 to 135 atoms): 54 to 68 s each on 16 vCPUs (AMD EPYC).", "rev-vdW-DF2 force constants of an adsorbate by finite differences in our DFT code, 2 runs (135 atoms): 829 to 1,862 s each on 16 vCPUs (AMD EPYC, Intel Xeon)."]}